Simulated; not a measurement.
{"compound": "Ga2(C7H10NO)2(Me)4", "formula": "C18H32Ga2N2O2", "g_per_mol": 447.9, "ligands_with_charges_guessed_from_their_bond_lengths": {"C7H10NO": "[O-]N=C1CC2CCC1C2, bound by 1 N and 1 O to 2 metal atoms", "Me": "[CH3-], bound by 1 C"}, "crystal": "The start is a measured structure (at 153 K, Ullrich et al., 2006, doi:10.1039/b614193e; COD 7007897). As it's used here, it's in C2/c and is made of molecules, with 2 C18H32Ga2N2O2 in a primitive cell.", "method": "Plane-wave PAW DFT in VASP 6.6.1, at 520 eV, without spin–orbit coupling. rev-vdW-DF2 relaxed the crystal, with its cell and in its starting symmetry unless a mode at Γ proved clearly unstable, and the free molecule. r²SCAN-D4, r²SCAN+rVV10 and, in all but the dearest crystals, PBE0-D4 are single points on those structures. The compound is taken to stay this crystal and to evaporate whole: melting, other crystal forms, the loss of a ligand and decomposition weren't calculated, so a value doesn't show that it can be sublimed. Each molecule is in a cube that keeps it over 9 Å from its images, with a dipole correction. The crystal's k-mesh is 2×2×2 for its energies, in a primitive cell of 8.2×10.5×12.5 Å, and repeats over at least 10.5 Å for its relaxation. PBE0's exact exchange is cut off at 7 Å in both phases. No other size of molecule was tried in the vapour. Its vibrations weren't calculated, so it has no vapour pressure, and the crystal's stability is untested.", "known_errors": ["In a check against measurements, rev-vdW-DF2 met our marks for enthalpies and temperatures, but missed our mark for changes between like compounds. They're mostly halides, carbonyls, cyclopentadienyls and β-diketonates, with no amide or alkoxide. Some vibrations, single points and gases' shapes were redone after its first scores.", "On 69 measured crystals the enthalpy's mean error was 13% in rev-vdW-DF2, 13% in r²SCAN-D4, 19% in r²SCAN+rVV10 and 11% in PBE0-D4, with biases of +8%, +3%, +17% and +3%. Part of that is the measurements', as two of one compound differ by 13% on average, in the 39 that have several. In rev-vdW-DF2 the change between 92 like pairs was off by 14 kJ/mol (81% of its mean size), with the right sign in 40 of the 53 changes of 10 kJ/mol or more.", "On 29, the kelvins at which a measured pressure is reached were off by 8%, 12%, 8% and 12%, in that order of methods, and the pressures by a mean 1.0, 1.6, 1.0 and 1.7 powers of ten. For the 16 metal-organics, hypothetical packings included, log10 of the calculated pressure over the measured one averaged +1.2, +1.9, +0.1 and +2.4, and 9 M(acac)3's entropies of sublimation were 12 to 20% too high, which r²SCAN+rVV10's high enthalpies offset.", "Hypothetical packings were off by 24% in 25 enthalpies and 15% in 6 temperatures, in rev-vdW-DF2. The worst temperature, ZrBr4's, was off by -44%.", "A second DFT program, our DFT code, repeated 44 early crystals' static energies on the same structures. It differed by a mean 1.5% in r²SCAN+rVV10, but was always lower in rev-vdW-DF2: by 4 to 7% for compounds with carbon, and by up to 18% for halides.", "In small crystals, 680 eV (six tested) or finer grids (five) moved the static energies by 0.6% at most. Another 3 Å on the least vacuum and the mesh's least repeat (eleven) moved them by up to 0.3%, or 2% in SbI3. A larger cell for the vibrations moved six crystals' entropies by up to 1.6%, and their lowest optical modes by up to 7%, but in 39 whose first cell had forces of over 0.04 eV/Å it moved the entropy by up to 6%, and in 17 of those a low mode by 10 to 58%. ", "For a random 30 early molecules of over 35 atoms, a longer search of the gas's shapes, from another seed, gained at most 0.6 kJ/mol (0.3% of the static energy). "], "spin": {"net_unpaired_electrons": "0", "about": "No other spin of the crystal's own molecule was calculated. The monomer's spin was chosen separately."}, "sublimation": [{"change": "Ga2(C7H10NO)2(Me)4, crystal → Ga2(C7H10NO)2(Me)4, gas", "static_energy_kJ_per_mol": {"rev-vdW-DF2": 149.5, "r²SCAN-D4": 140.0, "r²SCAN+rVV10": 156.3, "PBE0-D4": 139.7, "range": "16.6 kJ/mol, 11% of their mean size"}, "enthalpy_at_298_K_kJ_per_mol_guessed_as_2RT_less": {"rev-vdW-DF2": 144.6, "r²SCAN-D4": 135.0, "r²SCAN+rVV10": 151.3, "PBE0-D4": 134.8, "range": "16.5 kJ/mol, 12% of their mean size"}}, {"change": "1/2 Ga2(C7H10NO)2(Me)4, crystal → GaC9H16NO (the monomer), gas", "static_energy_kJ_per_mol": {"rev-vdW-DF2": 164.7, "r²SCAN-D4": 169.1, "r²SCAN+rVV10": 179.0, "PBE0-D4": 173.2, "range": "14.3 kJ/mol, 8% of their mean size"}, "enthalpy_at_298_K_kJ_per_mol_guessed_as_2RT_less": {"rev-vdW-DF2": 159.7, "r²SCAN-D4": 164.1, "r²SCAN+rVV10": 174.1, "PBE0-D4": 168.2, "range": "14.4 kJ/mol, 9% of their mean size"}}], "parts_of_the_first_static_energy_kJ_per_mol": {"parting_the_rigid_molecules_in_rev-vdW-DF2": 155.8, "their_relaxing_in_the_gas_in_rev-vdW-DF2": -6.2, "the_D4_term_of_r²SCAN-D4": 91.6, "the_D4_term_of_PBE0-D4": 151.0}, "in_rev-vdW-DF2": {"mean_bonds_Å": {"measured": {"Ga–O": 1.908, "Ga–N": 2.033, "Ga–C": 1.959}, "relaxed_crystal": {"Ga–O": 1.946, "Ga–N": 2.05, "Ga–C": 1.98}, "gas": {"Ga–O": 1.943, "Ga–N": 2.064, "Ga–C": 1.972}}, "crystal": {"density_g_per_cm3": 1.499, "short_contacts_between_molecules_Å": {"H···H": 2.08, "O···H": 2.44, "C···H": 2.84, "Ga···C": 4.19}, "space_group": "C2/c", "hall_symbol": "-C 2yc", "cell_Å_and_degrees": [19.297, 8.204, 12.54, 90.0, 90.34, 90.0], "fractional_sites": "Ga 0.9696 0.6970 0.4438; O 0.9811 0.6296 0.5916; N 0.9605 0.4643 0.3858; C 0.9108 0.3923 0.3356; C 0.9076 0.2151 0.3047; C 0.7923 0.4066 0.3947; C 0.7850 0.2213 0.3688; C 0.8203 0.3623 0.2105; C 0.8423 0.4688 0.3067; C 0.8312 0.1992 0.2695; C 0.8795 0.8125 0.4459; C 0.5578 0.2774 0.3835; H 0.9238 0.1342 0.3704; H 0.9426 0.1948 0.2366; H 0.7422 0.4702 0.3880; H 0.8129 0.4303 0.4753; H 0.8021 0.1429 0.4351; H 0.7307 0.1901 0.3507; H 0.7661 0.3836 0.1862; H 0.8550 0.3777 0.1418; H 0.8429 0.6013 0.2958; H 0.8207 0.0879 0.2234; H 0.8367 0.7327 0.4711; H 0.8668 0.8630 0.3668; H 0.8827 0.9149 0.5027; H 0.5588 0.4116 0.3802; H 0.5635 0.2306 0.3017; H 0.6026 0.2349 0.4308"}, "gas": {"Ga2(C7H10NO)2(Me)4": {"search": "The learned potential OrbMol-v2 relaxed 24 shaken starts, with any groups turned, and no other isomer tried. DFT relaxed the shape that it has in the crystal's start, and the potential's lowest. They ended within 0.3 kJ/mol.", "ligand_atoms_at_bonding_distance": "Ga has 2 C and 1 N and 1 O (×2)", "dipole_D": 0.0, "structure_Å": "Ga 0.023 -1.577 0.962; Ga -0.023 1.577 -0.962; O 0.383 0.239 1.551; O -0.383 -0.239 -1.551; N 0.442 -1.219 -1.027; N -0.442 1.219 1.027; C 1.286 -1.741 -1.845; C -1.286 1.741 1.845; C 1.490 -1.341 -3.285; C -1.490 1.341 3.285; C 3.657 -2.128 -1.434; C -3.657 2.128 1.434; C 3.936 -1.692 -2.907; C -3.936 1.692 2.907; C 2.383 -3.519 -2.909; C -2.383 3.519 2.909; C 2.272 -2.832 -1.526; C -2.272 2.832 1.526; C 2.700 -2.217 -3.674; C -2.700 2.217 3.674; C 1.456 -2.594 1.856; C -1.924 -1.891 0.964; C -1.456 2.594 -1.856; C 1.924 1.891 -0.964; H 1.653 -0.256 -3.390; H 0.585 -1.586 -3.871; H -1.653 0.256 3.390; H -0.585 1.586 3.871; H 4.408 -2.850 -1.078; H 3.643 -1.284 -0.729; H -4.408 2.850 1.078; H -3.643 1.284 0.729; H 4.045 -0.602 -3.007; H 4.858 -2.155 -3.289; H -4.045 0.602 3.007; H -4.858 2.155 3.289; H 3.200 -4.257 -2.943; H 1.445 -3.997 -3.232; H -3.200 4.257 2.943; H -1.445 3.997 3.232; H 2.019 -3.458 -0.663; H -2.019 3.458 0.663; H 2.848 -2.315 -4.758; H -2.848 2.315 4.758; H 2.450 -2.224 1.566; H 1.403 -3.672 1.640; H 1.353 -2.465 2.944; H -2.322 -1.935 1.989; H -2.168 -2.842 0.466; H -2.432 -1.083 0.415; H -2.450 2.224 -1.566; H -1.403 3.672 -1.640; H -1.353 2.465 -2.944; H 2.322 1.935 -1.989; H 2.168 2.842 -0.466; H 2.432 1.083 -0.415"}, "GaC9H16NO (the monomer)": {"search": "The learned potential OrbMol-v2 relaxed 72 shaken starts, with its groups turned and its ligands swung about the metal. DFT relaxed the shape that it has in the crystal's start, and the potential's lowest. The second ended lower, by 4.7 kJ/mol.", "net_unpaired_electrons": 0, "ligand_atoms_at_bonding_distance": "Ga has 2 C and 1 N and 1 O", "dipole_D": 2.43, "structure_Å": "Ga -0.780 1.599 -1.213; O 0.328 1.504 0.404; N -0.084 0.199 0.101; C 0.304 -0.759 0.855; C 0.315 1.588 -2.837; C -2.634 2.066 -0.793; C 1.176 -0.649 2.083; C 1.277 -2.891 0.147; C 2.214 -2.820 1.394; C -0.066 -2.694 2.118; C -0.029 -2.212 0.647; C 1.333 -2.137 2.466; H 0.411 2.605 -3.244; H -0.137 0.954 -3.614; H 1.317 1.206 -2.600; H -2.802 3.142 -0.950; H -2.845 1.826 0.257; H -3.338 1.517 -1.436; H 2.124 -0.128 1.872; H 0.656 -0.066 2.864; H 1.067 -3.935 -0.136; H 1.691 -2.381 -0.734; H 3.133 -2.247 1.198; H 2.517 -3.826 1.720; H -0.132 -3.790 2.203; H -0.875 -2.231 2.704; H -0.912 -2.396 0.022; H 1.674 -2.298 3.498"}}}, "run_times": ["r²SCAN single point on a molecule, to choose its spin, in VASP, 2 runs (28 to 56 atoms): 51 to 152 s each on 16 vCPUs (AMD EPYC, Intel Xeon).", "rev-vdW-DF2 relaxation of a crystal and its cell in VASP (112 atoms): 444 s on 16 vCPUs (AMD EPYC).", "single points on a crystal, up to r²SCAN+rVV10, in VASP (112 atoms): 1,109 s on 16 vCPUs (AMD EPYC).", "single points on a crystal, up to PBE0, in VASP (112 atoms): 11,669 s on 32 vCPUs (AMD EPYC).", "rev-vdW-DF2 single point on a molecule in its crystal's shape, in VASP (56 atoms): 134 s on 16 vCPUs (AMD EPYC).", "a search of a molecule's shapes, with the learned potential OrbMol-v2, 3 runs (28 to 56 atoms): 132 to 154 s each on 8 vCPUs (AMD EPYC, Intel Xeon).", "rev-vdW-DF2 relaxation of a molecule in VASP, 4 runs (28 to 56 atoms): 527 to 1,034 s each on 16 vCPUs (AMD EPYC, Intel Xeon).", "single points on a molecule, up to r²SCAN+rVV10, in VASP, 2 runs (28 to 56 atoms): 309 to 747 s each on 16 vCPUs (AMD EPYC).", "single points on a molecule, up to PBE0, in VASP, 2 runs (28 to 56 atoms): 153 to 865 s each on 16 vCPUs (AMD EPYC)."]}